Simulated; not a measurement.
{"formula": "KCaSbI6", "space_group": "P312", "property": "spin–orbit splittings at the band edges", "method": {"name": "r²SCAN with spin–orbit coupling", "program": "dft", "known_error": "In our tests on 11 semiconductors with no atom heavier than tellurium, r²SCAN's split-off energies were typically 5% under the measured ones (in Carrier and Wei, arXiv:cond-mat/0403409), while its gaps are usually too narrow, and its spin splittings have had only one test against measurement (Sakano et al., arXiv:1205.3005)."}, "notes": ["The bands, and so the gap, were made self-consistent with spin–orbit coupling, with no atom moved.", "Coordinates of k are in the reciprocal axes of the conventional cell.", "The remaining notes are on the crystal's structure and ground state.", "The gap of a halide in r²SCAN+rVV10 is typically 25 to 35% too narrow, by our tests.", "With spin–orbit coupling a gap in r²SCAN+rVV10 is usually too narrow, so it needn't be nearer the real one than the gap without."], "values": {"r²SCAN_gap_without_the_coupling_eV": 2.75, "r²SCAN_gap_with_the_coupling_eV": 2.37, "valence_top_at": "near k = (0.12, 0.13, 0.46)", "conduction_bottom_at": "near k = (0.33, 0.33, 0.23)", "valence_spin_splitting_meV": 130, "conduction_spin_splitting_meV": 230}, "structure": {"cell": {"a": 7.86, "c": 7.392}, "sites": [["K", "1a", 0, 0, 0], ["Ca", "1d", "1/3", "2/3", 0.5], ["Sb", "1f", "2/3", "1/3", 0.5], ["I", "6l", 0.3688, 0.0078, 0.7404]], "relaxed_in": "r²SCAN+rVV10", "starting_structure": "a calculated one from the Alexandria database"}, "ground_state": {"method": "r²SCAN+rVV10", "program": "dft", "energy_above_hull_meV_per_atom": 33, "magnetic_order": "none"}, "notes_on_the_results": {"notes": ["Without the coupling, neither edge is a threefold level that lies clear of the other bands, so no split-off energy is given.", "Spins at the valence edge: the band's two branches lie 126 meV apart. The edge is a valley away from the k-points at which time reversal makes them meet, so it has no linear coefficient. Of such points the band comes nearest to the edge at A, 63 meV lower, near which its branches part by 2αk, with α of 0.52 eV Å across [0 0 1] and 0.16 along it.", "Spins at the conduction edge: the band's two branches lie 235 meV apart, with their spins along [0 0 1]. The edge is a valley away from the k-points at which time reversal makes them meet, so it has no linear coefficient. Of such points the band comes nearest to the edge at A, 67 meV higher, near which its branches part by 2αk, with α of 0.53 eV Å along [0 0 1] and 0.23 across it."]}, "run_times": {"this_property": ["r²SCAN single point, 2 runs (9 atoms): 11 s (3×3×3 k-mesh) and 21 s (5×5×5 k-mesh) on 4 vCPUs (Intel Xeon).", "r²SCAN single point with band energies, 3 runs (9 atoms, 3×3×3 k-mesh): from 34 s (bands at 40 k-points) to 47 s (bands at 55 k-points) on 4 vCPUs (Intel Xeon), summing to 1.9 min.", "r²SCAN+SOC single point with band energies (9 atoms, 3×3×3 k-mesh, with a search for the band edges over many further k-points): 66 s on 16 vCPUs (Intel Xeon).", "Together these used 28 vCPU-minutes."]}}